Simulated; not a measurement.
{"formula": "BP", "space_group": "F-43m", "property": "a dopant's or impurity's charge states, levels and formation energy", "of": {"defect": "interstitial Au"}, "series": ["Guests between the atoms in BP (F-43m)", "Au between the atoms in different crystals"], "results": {"r²SCAN": {"method": {"name": "r²SCAN supercell at one k-point, searched from several starting structures in PBEsol, with more supplied afterwards, corrected for its size, and set against HSE06's band edges, with the energies of the states that are stable or nearly so from a larger supercell of 128 atoms at four k-points", "program": "VASP 6.6.1 for the supercells and the alignment of the band edges, and our DFT code for the host's permittivities, gap in HSE06 and competing phases, with our own scripts for the search, the relaxations and the size correction", "known_error": "As it's run here, against 10 measured levels of interstitials (all in Si or Ge), this method was 0.08 eV off on average, or 7% of the gap (18% at worst), where guessing mid-gap is 27% off. Any that it didn't find in the gap (2) count as at its edge. That passed our mark. As it's run here, against 33 measured levels of 4d and 5d metals on a site (21 in Si or Ge), this method was 0.18 eV off on average, or 14% of the gap (35% at worst), and mostly too high, where guessing mid-gap is 26% off. Any that it didn't find in the gap (5) count as at its edge. That passed our mark. The tests of the method as it's run here weren't blind: the calculation, and our rules for which values count, were refined after results on those cases had been seen, though nothing was fitted to them. Formation energies were checked only for 8 interstitial 3d metals in Si, and were 0.43 eV (16%) from measured ones on average, and mostly too low.", "formation_energies": "They are VASP's, all raised by 0.01 eV, which is our DFT code's difference from it on single points at a charge of +1, each with its own elements. That is because VASP's PAW files here are lighter."}, "values": {"host_band_gap_in_HSE06_eV": 1.96, "stable_charges": [1, -1], "further_charges_may_be_stable": true, "transition_levels": [{"charges": "+1/-1", "above_valence_band_eV": 1.17, "below_conduction_band_eV": 0.79}], "formation_energy_with_fermi_level_at_valence_band_top_eV": {"+2": 8.25, "+1": 7.85, "0": 9.04, "-1": 10.19}, "formation_energy_with_fermi_level_in_mid_gap_eV": 8.83, "growth_for_these_energies": {"favours_the_defect": "most", "chemical_potentials_from_elements_at_0_K_eV": {"Au": 0.0}, "in_equilibrium_with": ["elemental Au"]}, "capture_of_a_carrier": {"check_of_the_relaxation_energy": {"method": "r²SCAN in VASP, on its own structures, corrected for each cell's size", "in_the_first_supercell_at_one_k_point_eV": 0.14, "in_128_atoms_with_four_k_points_eV": 0.11}, "charge_before": -1, "captures": "hole", "zero_phonon_line_eV": 1.15, "relaxation_energy_eV": 0.14, "mean_phonon_energy_meV": 76, "huang_rhys_factor": 1.8, "classical_barrier_to_nonradiative_capture_eV": 1.85, "emission_peak_if_radiative_eV": 1.01, "emission_width_at_300_K_eV": 0.26}}, "bader_charges": {"method": "Bader's partition of r²SCAN's density in our DFT code, on VASP's structures and spins, in units of e. They are usually much smaller than formal charges.", "by_the_cell's_charge": {"+1": {"guest": -0.38, "nearest_neighbours": [{"element": "B", "count": 3, "mean_charge": 0.53, "in_the_perfect_crystal": 0.67}, {"element": "P", "count": 3, "mean_charge": -0.61, "in_the_perfect_crystal": -0.67}]}, "−1": {"guest": -0.54, "nearest_neighbours": [{"element": "B", "count": 1, "mean_charge": 0.31, "in_the_perfect_crystal": 0.67}, {"element": "P", "count": 4, "mean_charge": -0.58, "in_the_perfect_crystal": -0.67}]}}}, "second_code": {"method": "Our DFT code repeated the stable states in r²SCAN as single points on VASP's structures and spins, with its own PAW files and its own energies of the elements. It then searched each for a lower electronic state, with the spin free and the atoms held. The structures, the band edges, any change in a larger supercell and any hydrogen-like estimate are taken from the first calculation, so those aren't checked.", "levels_above_valence_band": {"(+1/−1)": {"VASP_eV": 1.17, "dft_eV": 1.17, "difference_as_percent_of_the_gap": -0.1}}, "formation_energy_from_the_elements_in_mid_gap": {"VASP_eV": 8.82, "dft_eV": 8.83, "difference_as_percent": 0.1}, "search_by_charge": {"+1": "It found no state more than 0.05 eV lower.", "−1": "It found no state more than 0.05 eV lower."}}, "g0w0": {"method": "Our DFT code ran G₀W₀ from r²SCAN, without spin–orbit coupling, on the host's own cell, with a k-mesh of 5×5×5, and on the defect's closed shells, with the supercell's 54 sites and one k-point. A closed shell's quasiparticle gives the level with the atoms held, and our own code corrects that for the cell's size, taking its charge as a point. VASP's energy of the relaxation that follows is added where an electron leaves, and subtracted where one arrives. A level that takes several electrons at once is the mean of its steps. These levels weren't converged in the cell's size or checked against measurements, and a d or f level can depend strongly on the functional from which G₀W₀ starts.", "host's_gap_eV": 2.15, "levels": {"(+1/−1)": {"r²SCAN's_level_as_percent_of_HSE06's_gap": 60, "G₀W₀'s_level_above_its_valence_band_eV": 1.22, "as_percent_of_its_gap": 57, "steps": [{"from_charge": 1, "to_charge": 0, "G₀W₀'s_level_with_the_atoms_held_eV": 1.99, "r²SCAN's_relaxation_energy_eV": 0.42, "doubt": "Relaxed from its copy nearest the initial structure, the final state lies 0.17 eV higher in this supercell, so the relaxation energy is unsure by at least that difference. The guest has a host atom's site at a charge of 0 but not at +1, so this relaxation energy includes that rearrangement.", "change_in_a_larger_supercell_eV": -0.28}, {"from_charge": -1, "to_charge": 0, "G₀W₀'s_level_with_the_atoms_held_eV": 1.37, "r²SCAN's_relaxation_energy_eV": 0.14, "change_in_a_larger_supercell_eV": -0.34}]}}}}, "HSE06": {"method": {"name": "HSE06 supercell at one k-point, with the atoms relaxed from where r²SCAN left them after a search in PBEsol, and from the structures that were supplied afterwards, and corrected for its size, with r²SCAN's changes of energy in a larger supercell of 128 atoms at four k-points", "program": "Our DFT code, after the semilocal runs in VASP 6.6.1, with our own scripts for the search, the relaxations and the size correction", "known_error": "As it's run here, against 9 measured levels of interstitials (all in Si or Ge), this method was 0.13 eV off on average, or 12% of the gap (28% at worst), where guessing mid-gap is 26% off. Any that it didn't find in the gap (2) count as at its edge. That missed our pass mark, since it lacked over a fifth of the levels. It gave no value for 1 more. As it's run here, against 33 measured levels of 4d and 5d metals on a site (21 in Si or Ge), this method was 0.12 eV off on average, or 10% of the gap (32% at worst), and mostly too high, where guessing mid-gap is 26% off. Any that it didn't find in the gap (6) count as at its edge. That passed our mark. The tests of the method as it's run here weren't blind: the calculation, and our rules for which values count, were refined after results on those cases had been seen, though nothing was fitted to them."}, "values": {"host_band_gap_eV": 1.96, "stable_charges": [1, -1], "transition_levels": [{"charges": "+1/-1", "above_valence_band_eV": 1.14, "below_conduction_band_eV": 0.82}]}}, "DD-RSH-CAM": {"method": {"name": "DD-RSH-CAM supercell at one k-point, with the atoms relaxed from where r²SCAN left them after a search in PBEsol, and from the structures that were supplied afterwards, and corrected for its size, with r²SCAN's changes of energy in a larger supercell of 128 atoms at four k-points", "program": "Our DFT code, after the semilocal runs in VASP 6.6.1, with our own scripts for the search, the relaxations and the size correction", "known_error": "As it's run here, against 9 measured levels of interstitials (all in Si or Ge), this method was 0.23 eV off on average, or 20% of the gap (54% at worst), and mostly too high, where guessing mid-gap is 26% off. Any that it didn't find in the gap (2) count as at its edge. That missed our pass mark, since it lacked over a fifth of the levels. It gave no value for 1 more. As it's run here, against 31 measured levels of 4d and 5d metals on a site (21 in Si or Ge), this method was 0.17 eV off on average, or 13% of the gap (32% at worst), and mostly too high, where guessing mid-gap is 25% off. Any that it didn't find in the gap (6) count as at its edge. That passed our mark. It gave no value for 2 more. The tests of the method as it's run here weren't blind: the calculation, and our rules for which values count, were refined after results on those cases had been seen, though nothing was fitted to them."}, "values": {"host_band_gap_eV": 1.95, "stable_charges": [1, -1], "transition_levels": [{"charges": "+1/-1", "above_valence_band_eV": 1.25, "below_conduction_band_eV": 0.7}]}}}, "agreement": "The functionals r²SCAN, HSE06 and DD-RSH-CAM agree that this defect can turn positive (a donor level) or negative (an acceptor level), and that it is stable at a charge of +1 and −1. A level counts here however deep it is, and needn't dope the crystal. Further charges may be stable in r²SCAN. The one level that can be compared is (+1/−1): r²SCAN, HSE06 and DD-RSH-CAM put it 60%, 58% and 64% of the way up their gaps, and differ by 6% of the gap. These results aren't independent: they share the structures that were supplied, the hybrids otherwise start from r²SCAN's structures and spins, or from each other's, and try no other charge, and r²SCAN takes HSE06's band edges.", "formation_energy_from_the_elements_in_mid_gap": {"about": "The guest comes from its element at 0 K, and any atom that it replaces returns to its own, so no compound limits their chemical potentials. The Fermi level is in the middle of HSE06's gap, and each method has its own lowest charge there. The elements have r²SCAN's structures and magnetic orders in each method, but for weak moments and moves worth under 0.05 eV, and any change that r²SCAN found in a larger supercell is added in each, unless the notes on HSE06 say otherwise. Unless it's noted otherwise, the r²SCAN and rev-vdW-DF2 values are VASP's, shifted by our DFT code's difference from it on single points in r²SCAN. The HSE06 value comes from the same code and supercells as its levels, with no dispersion forces. The rev-vdW-DF2 value comes from single points in VASP on r²SCAN's structures and spins, at each charge within 0.5 eV of the lowest in r²SCAN. HSE06's and rev-vdW-DF2's formation energies haven't been checked against measurements.", "r²SCAN": {"program": "VASP, shifted towards our DFT code", "charge": 1, "energy_eV": 8.83}, "HSE06": {"program": "our DFT code", "charge": 1, "energy_eV": 8.82, "by_charge_with_fermi_level_at_valence_band_top_eV": {"+1": 7.84, "−1": 10.12}}, "rev-vdW-DF2": {"program": "VASP, shifted towards our DFT code", "charge": 1, "energy_eV": 8.7}, "agreement": {"on_the_sign": "they agree", "spread_eV": 0.13, "spread_as_percent_of_the_mean_size": 1}}, "explaining_quantities": {"about": "These are for the first supercell, and the charges that came out stable, except those whose energy is only an estimate. Each functional relaxes from the last one's structure, and stops once it's predicted to gain under 8 meV more (16 in r²SCAN, after its first step), so distances may be a few hundredths of an Å off its own minimum, or still the last one's. One k-point can split bonds that should be equal, by as much as 6% for a soft centre in a narrow gap, and so a splitting of that size doesn't show a real distortion. A guest's move off its site may be false too. Orbitals are Kohn–Sham ones at the supercell's one k-point, which misses the band edges, and count from that functional's own valence-band top with no correction for the cell's charge, so they aren't transition levels. The nearest atoms needn't all be bonded.", "host_band_edges_on_r²SCAN's_structure_with_the_mean_potentials_aligned": {"r²SCAN": {"valence_band_top_eV": 0.0, "conduction_band_bottom_eV": 1.44}, "HSE06": {"valence_band_top_eV": -0.38, "conduction_band_bottom_eV": 1.58}}, "host_static_permittivity_in_r²SCAN_principal_values": [8.8, 8.8, 8.8], "r²SCAN": {"moments_and_shares": "within VASP's atomic spheres", "by_charge": {"+1": {"nearest_atoms_Å": {"B": [2.01, 2.1, 2.29], "P": [2.16, 2.29, 2.36]}, "largest_move_of_a_host_atom_Å": 0.61, "the_cell's_moment_μB": 0, "highest_filled_orbital": {"eV": -0.38, "percent_on_the_guest": 5}, "lowest_empty_orbital": {"eV": 1.73, "percent_on_the_guest": 10}}, "-1": {"nearest_atoms_Å": {"B": [2.09], "P": [2.22, 2.24, 2.25, 2.28]}, "largest_move_of_a_host_atom_Å": 2.42, "the_cell's_moment_μB": 0, "highest_filled_orbital": {"eV": 0.82, "percent_on_the_guest": 22}, "lowest_empty_orbital": {"eV": 1.82, "percent_on_the_guest": 10}}}}, "HSE06": {"moments_and_shares": "Hirshfeld's and Voronoi's, in our DFT code", "by_charge": {"+1": {"nearest_atoms_Å": {"B": [2.0, 2.1, 2.28], "P": [2.18, 2.29, 2.36]}, "largest_move_of_a_host_atom_Å": 0.62, "the_cell's_moment_μB": 0, "highest_filled_orbital": {"eV": -0.41, "percent_on_the_guest": 6}, "lowest_empty_orbital": {"eV": 2.28, "percent_on_the_guest": 3}}, "-1": {"nearest_atoms_Å": {"B": [2.08], "P": [2.22, 2.23, 2.26, 2.29]}, "largest_move_of_a_host_atom_Å": 2.41, "the_cell's_moment_μB": 0, "highest_filled_orbital": {"eV": 0.8, "percent_on_the_guest": 14}, "lowest_empty_orbital": {"eV": 2.37, "percent_on_the_guest": 4}}}}, "DD-RSH-CAM": {"moments_and_shares": "Hirshfeld's and Voronoi's, in our DFT code", "by_charge": {"+1": {"nearest_atoms_Å": {"B": [2.01, 2.1, 2.29], "P": [2.18, 2.3, 2.37]}, "largest_move_of_a_host_atom_Å": 0.63, "the_cell's_moment_μB": 0, "highest_filled_orbital": {"eV": -0.42, "percent_on_the_guest": 5}, "lowest_empty_orbital": {"eV": 2.28, "percent_on_the_guest": 3}}, "-1": {"nearest_atoms_Å": {"B": [2.09], "P": [2.24, 2.25, 2.27, 2.29]}, "largest_move_of_a_host_atom_Å": 2.42, "the_cell's_moment_μB": 0, "highest_filled_orbital": {"eV": 0.83, "percent_on_the_guest": 13}, "lowest_empty_orbital": {"eV": 2.37, "percent_on_the_guest": 4}}}}}, "structure": {"host": {"relaxed_in": "r²SCAN", "relaxed_by": "our DFT code", "cell": {"a": 4.536}, "sites": [["B", "4a", 0, 0, 0], ["P", "4c", 0.25, 0.25, 0.25]], "starting_structure": "a measured one from the Crystallography Open Database"}, "defect_in_r²SCAN": {"supercell_vectors_Å": [[-6.804, 0.0, 6.804], [0.0, 6.804, 6.804], [-6.804, 6.804, 0.0]], "the_16_nearest_atoms_from_the_guest_by_charge_Å": {"+1": [["B", 1.09, 0.2, 1.67], ["B", -1.75, 0.5, -1.05], ["P", -0.72, 2.03, -0.02], ["P", 2.13, -0.81, 0.24], ["B", 0.81, -1.92, -0.95], ["P", -0.39, -0.73, -2.21], ["P", -0.33, -0.74, 2.57], ["B", -1.49, -1.82, 1.33], ["P", -2.73, -0.69, 0.19], ["P", -0.36, -3.01, 0.2], ["B", 0.75, 2.8, -0.96], ["P", 1.87, 1.55, -2.03], ["B", 3.08, 0.43, -0.92], ["B", 0.76, 0.44, -3.22], ["B", -1.57, 2.78, 1.43], ["P", 1.93, 1.62, 2.49]], "-1": [["B", 1.18, -0.39, 1.68], ["P", -1.48, -1.29, 1.03], ["P", 1.28, 1.55, 0.98], ["P", 1.11, -1.21, -1.53], ["P", -1.32, 1.21, -1.41], ["B", 2.12, -2.24, -0.27], ["B", 2.51, 0.41, 1.81], ["B", -0.11, 2.38, 2.03], ["B", -2.46, 0.02, 2.03], ["B", -0.31, -2.43, 2.06], ["B", 2.18, 2.46, -0.39], ["B", 2.13, 0.02, -2.58], ["B", -2.42, 2.31, -0.28], ["B", -2.47, -2.26, -0.3], ["B", -0.13, -2.23, -2.56], ["B", -0.18, 2.28, -2.53]]}}}, "notes": {"on all the methods": ["Charges from +3 to −1 were calculated, in a supercell of 54 atoms whose images lie 9.6 Å apart. There, at one mean-value k-point, away from Γ, VASP relaxed 124 defect structures with PBEsol, and then, with r²SCAN, the best at each charge that the defect held. A relaxation stops, often at its first step in the second functional, once it is predicted to gain under 4 meV more in the first or 8 meV in the second (16 after its first step), and that gain is counted. One that runs out of steps may have up to 50 meV left. The size correction (after Kumagai and Oba) uses a static permittivity of 8.8. Of the structures in PBEsol, 96 began from random places, at charges of +2, +1, 0 and −1, and four of these came to no usable end. An earlier best structure at each such charge was also relaxed further in PBEsol, towards a tolerance of 0.2 meV. Where PBEsol left other forms near the best there, the lowest few were relaxed in r²SCAN too. Last, four in PBEsol began from the best structure of a nearby charge. That stage, with its finds carried to nearby charges, lowered the first supercell's own state by 0.06 eV at 0. After all that, two more structures were supplied, since other runs of ours suggested a lower state or a further stable charge. At 0 and −1 there were two that we had reached by relaxations, at this charge or others, from a starting structure with the guest in a host atom's place and that atom beside it. Each was relaxed in r²SCAN in the first supercell and, if it was sound there, in the larger one, which decides. That lowered r²SCAN's own state by 0.25 eV at 0 and 0.80 eV at −1. Each form that we had reached so was also tried in PBEsol at any nearby charge where it seemed promising, and only the best were supplied.", "But for what was supplied, only its likeliest places and some random ones were calculated, so a lower one may have been missed.", "A guest that takes a host atom's site, and leaves that atom between the others, can count as this defect too, but the search often misses such forms. The values aren't compared with those of the two as separate defects, which may cost less.", "At a charge of −1 it has in effect taken one B's site in the first supercell, so the atom without a site is the host's.", "Only the nearest neighbours are listed, so longer bonds may be left out.", "Every value leaves out spin–orbit coupling, which in r²SCAN hardly changes the host's gap. It is strong in the 5d shell of Au, so any level or spin that involves that shell is less sure.", "The host was relaxed with its symmetry kept. On a coarser k-mesh that both codes took, VASP's gap with the supercell's PAW files differs from our DFT code's in HSE06 by −0.009 eV (−0.5%), and in DD-RSH-CAM by +0.012 eV (+0.6%).", "DD-RSH-CAM's share of exact exchange comes from the electronic permittivity in r²SCAN, and wasn't made self-consistent. Fitted to the screening in the random-phase approximation on r²SCAN's bands, its inverse range is 1.42 Å⁻¹.", "The search can still miss a lower structure. In 91 settled defects of a random sample, twelve further random starting structures at each charge that they held lowered the least energy at some Fermi level by over 0.1 eV in 11, in r²SCAN's first supercell. The median of those falls was 0.4 eV (17% of the gap), and the largest 1.9 eV. Counting unstable charges too, 27 of 424 states fell by over 0.1 eV. This record's search had one more round than was tested there, and how often that still misses a structure wasn't measured.", "At a charge of 0, the search's last stage replaced its earlier state, for a gain of under 0.5 eV. That earlier state could still be the lower in a larger supercell or a hybrid.", "To scale any error here, 0.1 eV is 5.1% of this crystal's gap in HSE06. The tests and other runs of ours that the methods' notes cite mostly used earlier builds of the programs."], "on r²SCAN": ["Aligned by the mean electrostatic potential, HSE06's valence-band top lies 0.38 eV below r²SCAN's, and its conduction-band bottom 0.14 eV above r²SCAN's, whose gap is 1.44 eV with the supercell's settings. Unless it is said below, a deep level stays put while those edges move, so its depth changes by that edge's shift.", "With r²SCAN, VASP also relaxed the states that are stable or nearly so in a larger supercell, of 128 atoms whose images lie 12.8 Å apart, and corrected them likewise. That changed their energies by −0.05 eV at +1, −0.34 eV at 0 and −0.68 eV at −1. In that cell they and the perfect crystal were last relaxed with four k-points in place of one, which by itself changed their energies by up to 0.18 eV. The results include those changes, while the structures and the relaxation that follows a capture are the first cell's. Any other charge takes the change of the nearest one that was repeated. Counting from the valence-band top, the first cell alone gave (+1/0) at 1.47 eV; (0/−1) at 1.50 eV. A still larger cell might move (+1/−1) by up to as much again, either way.", "The level (+1/−1) takes more than one electron at once, but there the charge 0 lies 0.02 eV higher, so near that a negative U isn't shown.", "At a charge of +1, it has 3 B at 2.01 to 2.29 Å and 3 P at 2.16 to 2.36 Å. At a charge of −1, it has 1 B at 2.09 Å and 4 P at 2.22 to 2.28 Å, and one B atom has moved 2.4 Å away from it.", "At a charge of −1 the defect can capture a hole from the valence-band top, which frees 1.15 eV. The atoms then move, by 1.1 amu^½ Å in mass-weighted distance, and give 0.14 eV to phonons, so the emission peaks at 1.01 eV. By the forces that set off that motion, the phonons' mean energy is 76 meV, and so the Huang–Rhys factor is 1.8. That makes the band 0.24 eV wide at half its height in the cold, and 0.26 eV at 300 K. The two states' parabolas cross 1.9 eV up, which is the classical barrier to capture without light. Any error in HSE06's gap passes into these energies. This capture is at the level (0/−1), 1.15 eV above the valence-band top and 0.81 eV below the conduction-band bottom. That isn't among the levels above, since the state at a charge of 0 misses being stable by 0.02 eV where it comes nearest. In that state, with one unpaired electron and 51% of the atoms' spin on one P, one Au and one B, it has 1 B at 2.11 Å and 4 P at 2.27 Å, and one B atom has moved 2.4 Å away from it. Stiff modes rule the phonons' mean energy, so the Huang–Rhys factor is a lower bound. This isn't the light of a transition within Au's own d or f shells, which wasn't calculated. In our tests of an earlier version of this method in GaN, emission peaks were 0.15 to 0.9 eV too low, or 4 to 26% of its gap.", "Where Au has a partly filled d or f shell, its levels are less sure, since r²SCAN misplaces such a shell.", "These numbers aren't settled, and are only for information. With the Fermi level at the valence-band top, the formation energy came out at 9.42 eV at a charge of +3.", "The size correction reaches 1.7 eV in the first supercell, so the energy at a charge of +2 is less sure.", "The chemical potentials rest on energies at 0 K in r²SCAN, by our DFT code, of the elements, the host and any competing phases, each relaxed within its symmetry and searched for lower magnetic states in small cells. Those phases were picked from lists of known and predicted crystals by earlier calculations and learned potentials' estimates, so one may have been missed. Unmeasured cells that seem to be only the host with a little of the guest weren't counted.", "At a charge of −1 the larger supercell changed the energy by far more than is usual, so the two cells may have relaxed to different structures, and the energies and levels there are less sure. The capture's numbers may then be far off, since its energy includes that change, and its relaxation is the first cell's."], "on HSE06": ["Our DFT code then relaxed the perfect cell and seven of the defect's structures in HSE06, on the same lattice. The perfect cell's atoms hardly moved. The valence-band top is the perfect cell's highest level, moved by HSE06's step from its k-point to the true top, and the gap of 2.0 eV is HSE06's by our DFT code.", "At each structure's end our DFT code searched for a lower electronic state, with the net spin free. The atoms were held in that search, so it can miss a state that is lower only once they have moved. For the states that count it found none more than 0.03 eV lower.", "Last, this hybrid relaxed the defect straight from each supplied structure. At 0 and −1 that gave the state that counts, whose gain on relaxing is from there.", "With r²SCAN, VASP also relaxed the states that are stable or nearly so in a larger supercell, of 128 atoms whose images lie 12.8 Å apart, and corrected them likewise. That changed their energies by −0.05 eV at +1, −0.34 eV at 0 and −0.68 eV at −1. In that cell they and the perfect crystal were last relaxed with four k-points in place of one, which by itself changed their energies by up to 0.18 eV. HSE06 wasn't run in that cell, and its energies at those charges are given the same changes. A still larger cell might move a level by up to as much again, either way. Any other charge takes the change of the nearest one that was repeated.", "As the Fermi level rises through the gap, the defect's charge goes from +1 to −1. (+1/−1) lies 1.14 eV above the valence-band top and 0.82 eV below the conduction-band bottom. It takes more than one electron at once (negative U), and there the charge 0 lies 0.15 eV higher.", "Counting from the valence-band top, the study from r²SCAN's energies, in the same gap, has (+1/−1) at 1.17 eV.", "At a charge of +1, it has 3 B at 2.00 to 2.28 Å and 3 P at 2.18 to 2.36 Å. At a charge of −1, it has 1 B at 2.08 Å and 4 P at 2.22 to 2.29 Å, and one B atom has moved 2.4 Å away from it.", "The defect's own relaxation in HSE06 gained 0.02 eV at +3, 0.01 eV at +2, 0.01 eV at +1, 0.01 eV at 0 and 0.01 eV at −1.", "The following capture's numbers are only for information, and aren't settled, since one of its two states isn't counted as stable. At a charge of −1 the defect can capture a hole from the valence-band top, which frees 0.99 eV. The atoms then move, by 1.2 amu^½ Å in mass-weighted distance, and give 0.16 eV to phonons, so the emission peaks at 0.84 eV. By the forces that set off that motion, the phonons' mean energy is 76 meV, and so the Huang–Rhys factor is 2.1. That makes the band 0.26 eV wide at half its height in the cold, and 0.27 eV at 300 K. The two states' parabolas cross 1.1 eV up, which is the classical barrier to capture without light. Any error in HSE06's gap passes into these energies. This capture is at the level (0/−1), 0.99 eV above the valence-band top and 0.97 eV below the conduction-band bottom. That isn't among the levels above, since the state at a charge of 0 misses being stable by 0.15 eV where it comes nearest. In that state, with one unpaired electron and 43% of the atoms' spin on two P and one Au, it has 1 B at 2.10 Å and 4 P at 2.28 Å, and one B atom has moved 2.4 Å away from it.", "Where Au has a partly filled d or f shell, its levels are less sure, since its starting structures and spins come mostly from semilocal functionals, and a hybrid too can misplace such a shell.", "At a charge of −1 the larger supercell changed the energy by far more than is usual, so the two cells may have relaxed to different structures, and the energies and levels there are less sure. The capture's numbers may then be far off, since its energy includes that change, and its relaxation is the first cell's."], "on DD-RSH-CAM": ["Our DFT code then relaxed the perfect cell and seven of the defect's structures in DD-RSH-CAM, on the same lattice. The perfect cell's atoms hardly moved. The valence-band top is the perfect cell's highest level, moved by DD-RSH-CAM's step from its k-point to the true top, and the gap of 2.0 eV is DD-RSH-CAM's by our DFT code. DD-RSH-CAM's share of exact exchange falls from 100% at short range to 11% at long range, which is the inverse of the crystal's electronic permittivity, and is half way between at 0.3 Å.", "At each structure's end our DFT code searched for a lower electronic state, with the net spin free. The atoms were held in that search, so it can miss a state that is lower only once they have moved. For the states that count it found none more than 0.03 eV lower.", "Last, this hybrid relaxed the defect straight from each supplied structure. At −1 that gave the state that counts, whose gain on relaxing is from there. At 0 that gave no clearly lower state that is counted.", "With r²SCAN, VASP also relaxed the states that are stable or nearly so in a larger supercell, of 128 atoms whose images lie 12.8 Å apart, and corrected them likewise. That changed their energies by −0.05 eV at +1, −0.34 eV at 0 and −0.68 eV at −1. In that cell they and the perfect crystal were last relaxed with four k-points in place of one, which by itself changed their energies by up to 0.18 eV. DD-RSH-CAM wasn't run in that cell, and its energies at those charges are given the same changes. A still larger cell might move a level by up to as much again, either way. Any other charge takes the change of the nearest one that was repeated. But the hybrid's state takes −0.29 eV at 0 instead, which is r²SCAN's change for another of its structures or spins.", "As the Fermi level rises through the gap, the defect's charge goes from +1 to −1. (+1/−1) lies 1.25 eV above the valence-band top and 0.70 eV below the conduction-band bottom. It takes more than one electron at once (negative U), and there the charge 0 lies 0.17 eV higher.", "Counting from the valence-band top, the study from r²SCAN's energies, in HSE06's gap of 2.0 eV, has (+1/−1) at 1.17 eV. That puts (+1/−1) 0.79 eV below HSE06's conduction-band bottom.", "At a charge of +1, it has 3 B at 2.01 to 2.29 Å and 3 P at 2.18 to 2.37 Å. At a charge of −1, it has 1 B at 2.09 Å and 4 P at 2.24 to 2.29 Å, and one B atom has moved 2.4 Å away from it.", "The defect's own relaxation in DD-RSH-CAM gained 0.03 eV at +3, 0.01 eV at +2, 0.01 eV at +1, 0.01 eV at 0 and 0.01 eV at −1.", "The following capture's numbers are only for information, and aren't settled, since one of its two states isn't counted as stable. At a charge of −1 the defect can capture a hole from the valence-band top, which frees 1.08 eV. Its luminescence isn't settled, since too much of its relaxation depends on how the final state lies in the supercell, so these numbers are only for information. The atoms then rearrange, by 19.2 amu^½ Å in mass-weighted distance, and give 0.20 eV to phonons, so the emission peaks at 0.88 eV. An atom moves by 1.5 Å or more, even to the nearest copy of the final structure. Any error in DD-RSH-CAM's gap passes into these energies. So this capture's relaxation may include a step from one well to another, which one pair of parabolas doesn't describe, and no phonon energy, Huang–Rhys factor, barrier or width is given. The two charges' structures weren't found in matching places and orientations, and copies that are alike in the crystal can differ in energy in this supercell at its one k-point. So the final state was relaxed again from its copy nearest the initial structure, and ended 0.38 eV higher. The relaxation above is to the state as first found, and is unsure by at least that difference, which is 190% of it. This capture is at the level (0/−1), 1.08 eV above the valence-band top and 0.87 eV below the conduction-band bottom. That isn't among the levels above, since the state at a charge of 0 misses being stable by 0.17 eV where it comes nearest. In that state, with one unpaired electron and 35% of the atoms' spin on one B, one P and one Au, it has 3 B at 2.02 to 2.43 Å and 3 P at 2.17 to 2.43 Å, and one P atom has moved 0.9 Å away from it, and two P have formed a bond of 2.47 Å.", "Where Au has a partly filled d or f shell, its levels are less sure, since its starting structures and spins come mostly from semilocal functionals, and a hybrid too can misplace such a shell.", "At a charge of −1 the larger supercell changed the energy by far more than is usual, so the two cells may have relaxed to different structures, and the energies and levels there are less sure."]}, "run_times": ["HSE06 single point, with a search for lower states, in our DFT code (54 atoms): 46 s on 8 vCPUs (AMD EPYC).", "HSE06 relaxation, with a search for lower states, in our DFT code, 6 runs (54 to 55 atoms): 23 to 171 s each on 8 vCPUs (AMD EPYC, Intel Xeon).", "HSE06 band edges of the host in our DFT code (2 atoms): 7 s on 16 vCPUs (AMD EPYC).", "DD-RSH-CAM single point, with a search for lower states, in our DFT code (54 atoms): 90 s on 8 vCPUs (AMD EPYC).", "DD-RSH-CAM relaxation, with a search for lower states, in our DFT code, 6 runs (54 to 55 atoms): 27 to 378 s each on 8 vCPUs (AMD EPYC, Intel Xeon).", "DD-RSH-CAM band edges of the host in our DFT code (2 atoms): 8 s on 16 vCPUs (AMD EPYC).", "HSE06 relaxation, with a search for lower states, in our DFT code, 2 runs (55 atoms): 11 to 21 s each on one H100.", "HSE06 single point, with a search for lower states, in our DFT code (55 atoms): 12 s on one H100.", "DD-RSH-CAM relaxation, with a search for lower states, in our DFT code, 3 runs (55 atoms): 20 to 32 s each on one H100.", "DD-RSH-CAM single point, with a search for lower states, in our DFT code (55 atoms): 17 s on one H100.", "HSE06 single point of a reference in our DFT code (1 atoms): 9 s on 8 vCPUs (AMD EPYC).", "r²SCAN single point, with a search for lower states, in our DFT code, 3 runs (54 to 55 atoms): 24 to 32 s each on 8 vCPUs (AMD EPYC, AMD EPYC 9755, Intel Xeon).", "r²SCAN single point of a reference in our DFT code (1 atoms): 3 s on 8 vCPUs (AMD EPYC).", "G₀W₀ of the host in our DFT code (2 atoms): 7 s on 16 vCPUs (AMD EPYC).", "G₀W₀ of a doped supercell in our DFT code, 2 runs (55 atoms): 70 to 72 s each on 16 vCPUs (AMD EPYC 9755, Intel Xeon)."]}